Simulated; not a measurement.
{"formula": "ZrNCl", "space_group": "Pmmn", "property": "relaxed structure and formation energy", "method": {"name": "r²SCAN+rVV10", "program": "dft", "known_error": "On layered crystals in our tests, it missed measured formation enthalpies by 0.08 eV per atom and volumes by 1.9% on average. Its competing phases and elements may have used one too. Put on one zero, their energies agreed within 0.13 meV per atom in nine of ten, but about one magnetic run in fifty ended in another state."}, "notes": ["A learned potential took the relaxation's first steps, and DFT finished it. No distortion of lower symmetry was looked for, except any that an order of spins or orbitals brings, so the crystal may be unstable against one.", "The hull is built from a list of measured and predicted phases of these elements, in the same method. Most of those were relaxed by a learned potential and then loosely by DFT, which in a few left the potential's cell as it was.", "In our tests the cohesive energies of 22 transition metals missed by 0.4 eV per atom on average, and a compound carries its elements' errors in proportion.", "The gap in r²SCAN+rVV10 is typically 20 to 30% too narrow, by our tests."], "structure": {"origin_choice": 2, "cell": {"a": 3.536, "b": 4.118, "c": 8.095}, "sites": [["Zr", "2a", 0.25, 0.25, 0.1108], ["N", "2b", 0.25, 0.75, 0.0387], ["Cl", "2b", 0.25, 0.75, 0.6518]], "relaxed_in": "r²SCAN+rVV10", "before_relaxation": {"source": "a calculated one from the Materials Cloud three-dimensional crystals database, as copied in the data set Massive Atomic Diversity", "space_group": "Pmmn", "origin_choice": 2, "cell": {"a": 3.509, "b": 4.111, "c": 8.497}, "sites": [["Zr", "2a", 0.25, 0.25, 0.1046], ["N", "2b", 0.25, 0.75, 0.0373], ["Cl", "2b", 0.25, 0.75, 0.6702]]}}, "values": {"formation_energy_eV_per_atom": -2.13, "energy_above_hull_meV_per_atom": 59, "cohesive_energy_eV_per_atom": 6.16, "band_gap_eV": 2.23, "gap_is_direct": true, "least_direct_gap_eV": 2.23, "density_g_per_cm3": 3.96, "volume_Å3_per_atom": 19.65, "magnetic_order": "none", "dimensions_of_bonding": 2, "is_polar": false, "nearest_neighbours_Å": {"Zr–N": 2.14, "Zr–Cl": 2.61}, "neighbours": {"Zr": "4 N at 2.14 Å and 2 Cl at 2.61 Å", "N": "4 Zr at 2.14 Å", "Cl": "2 Zr at 2.61 Å (85° apart)"}, "shortest_distances_of_other_pairs_Å": {"Zr–Zr": 3.25}, "lowest_mixture_of_other_formulas": [{"formula": "Zr3N4", "space_group": "Pnma", "share_of_atoms": 0.583, "formation_energy_eV_per_atom": -1.877, "structure_is_from": "the Materials Project"}, {"formula": "ZrCl4", "space_group": "P2/c", "share_of_atoms": 0.417, "formation_energy_eV_per_atom": -2.161, "structure_is_from": "the Materials Project"}], "energy_above_that_mixture_meV_per_atom": -135}, "measured": ["Measured on ZrNCl (R-3m): band gap 3.0 eV.", "Measured on ZrNCl (R-3m): smallest direct gap 3.4 eV (at an unstated temperature, by optical absorption).", "Measured on ZrNCl (R-3m): volume 17.29 Å³/atom (diffraction)."], "notes_on_the_results": {"notes": ["Through its 4 N and 2 Cl, Zr shares edges with 6 Zr, and corners with 2 Zr (Zr–N–Zr 148°).", "The strongest bonds, judged by their lengths, form layers, and the shortest contact between those is Cl–Cl at 3.66 Å.", "The formation energy is relative to ω-Zr (lower in r²SCAN+rVV10 than its usual form), N₂ molecules and Cl₂ molecules.", "The crystal lies 59 meV per atom above another structure of this formula, a measured one (COD 1521250) in space group R-3m. That structure has a formation energy of −2.190 eV per atom and 17.3 Å³ per atom, and is listed with 6 atoms in its primitive cell. On its own mesh of k-points, that structure's gap is 2.0 eV in r²SCAN+rVV10.", "No moments survive from a start with parallel spins.", "The band gap is direct, at Γ."]}, "run_times": {"relaxation_and_ground_state": ["r²SCAN+rVV10 single point (6 atoms, 80 k-points, spin-polarised): 8 s on 4 vCPUs (AMD EPYC).", "r²SCAN+rVV10 relaxation, 2 runs (6 atoms, 80 k-points): 6 s (2 steps) and 11 s (8 steps) on 4 vCPUs (AMD EPYC).", "r²SCAN+rVV10 relaxation (6 atoms, 336 k-points, 2 steps): 8 s on 16 vCPUs (AMD EPYC).", "r²SCAN+rVV10 single point with band energies, 2 runs (6 atoms, 80 k-points): 6 s (bands at 4 k-points) and 8 s (bands at 120 k-points) on 4 vCPUs (AMD EPYC).", "Together these used 4.7 vCPU-minutes."]}}